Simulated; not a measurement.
{"formula": "Ga2SnO4", "space_group": "Ama2", "property": "electric field gradients and quadrupole couplings", "method": {"name": "r²SCAN", "program": "dft", "known_error": "In our tests on 74 crystals, 83 quadrupole couplings of various elements lay typically 10% from the measured ones, and within 25% four times in five, though small ones can be far off."}, "notes": ["The gradients are for atoms at rest. Vzz is the tensor's principal value of largest size. A coupling is the size of eQVzz/h, for the isotope's tabulated quadrupole moment Q (Stone, IAEA, INDC(NDS)-0833, 2021). A site's number counts its element's sites in the structure's order.", "Spin–orbit coupling is left out, which can move the gradients at and beside Sn. In our tests it moved some heavy elements' by next to nothing, and Bi's in Bi₂Se₃ by over half.", "The remaining notes are on the crystal's structure and ground state.", "The gap in r²SCAN is typically 20 to 30% too narrow, by our tests."], "caution": "Some of these results are doubtful; see the notes after them.", "structure": {"cell": {"a": 8.456, "b": 9.568, "c": 5.162}, "sites": [["Ga", "8c", 0.0514, 0.1704, 0], ["Sn", "4b", 0.25, 0.0469, 0.4752], ["O", "4a", 0, 0, 0.1324], ["O", "4b", 0.25, 0.1855, 0.158], ["O", "8c", 0.07, 0.1895, 0.647]], "relaxed_in": "r²SCAN", "starting_structure": "a calculated one, made by putting other elements into a structure from the Materials Project or the Crystallography Open Database and relaxing it with the learned potential PET-OMat"}, "values": {"sites": {"Ga": {"Vzz_1e21_V_per_m2": 3.78, "asymmetry": 1.0, "isotope": "69Ga", "quadrupole_coupling_size_MHz": 15.6, "highest_NQR_line_MHz": 9.01}, "Sn": {"Vzz_1e21_V_per_m2": -26.9, "asymmetry": 0.14}, "O1": {"Vzz_1e21_V_per_m2": 7.53, "asymmetry": 0.71, "isotope": "17O", "quadrupole_coupling_size_MHz": 4.66, "highest_NQR_line_MHz": 1.29}, "O2": {"Vzz_1e21_V_per_m2": -7.35, "asymmetry": 0.3, "isotope": "17O", "quadrupole_coupling_size_MHz": 4.55, "highest_NQR_line_MHz": 1.34}, "O3": {"Vzz_1e21_V_per_m2": -9.22, "asymmetry": 0.36, "isotope": "17O", "quadrupole_coupling_size_MHz": 5.7, "highest_NQR_line_MHz": 1.67}}}, "ground_state": {"method": "r²SCAN", "program": "dft", "energy_above_hull_meV_per_atom": 69, "magnetic_order": "none"}, "notes_on_the_results": {"notes": ["By Löwdin's projections, Ga's p orbital along the axis of Vzz holds 0.41 electrons, and the two across it 0.43 each on average. These counts move charge from anions to cations, so they compare only between sites with like neighbours, and to about 0.03 electron. In our tests an imbalance of under 0.2 electron followed the gradient poorly.", "Where the asymmetry is near 1, Vzz's sign and axis say little."]}, "run_times": {"this_property": ["r²SCAN single point with electric field gradients (14 atoms, 180 k-points): 13 s on 4 vCPUs (AMD EPYC).", "r²SCAN single point (14 atoms, 180 k-points): 20 s on 4 vCPUs (AMD EPYC).", "Together these used 2.2 vCPU-minutes."]}}